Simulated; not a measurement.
{"formula": "CoPdAu", "space_group": "P4/nmm", "property": "relaxed structure and formation energy", "method": {"name": "r²SCAN", "program": "dft", "known_error": "On magnetic metals in our tests, it missed measured formation enthalpies by 0.08 eV per atom and volumes by 2% on average. Its competing phases and elements may have used any of our builds. Put on one zero, their energies agreed within 0.13 meV per atom in nine of ten, but about one magnetic run in fifty ended in another state."}, "notes": ["A learned potential took the relaxation's first steps, and DFT finished it. No distortion of lower symmetry was looked for, except any that an order of spins or orbitals brings, so the crystal may be unstable against one.", "The values with spin–orbit coupling rest on a further run, with no atom moved and the spins started along c. All the others leave it out.", "The hull is built from a list of measured and predicted phases of these elements, in the same method. Most of those were relaxed by a learned potential and then loosely by DFT, which in a few left the potential's cell as it was.", "In our tests the cohesive energies of 22 transition metals missed by 0.4 eV per atom on average, and a compound carries its elements' errors in proportion.", "The states at the Fermi level are averaged over about 0.1 eV.", "The formation energy is relative to ferromagnetic fcc Co (lower in r²SCAN than its usual form), fcc Pd (ferromagnetic in r²SCAN, unlike the real metal; the moments lower that metal by about 10 meV per Pd atom) and fcc Au.", "Our list of phases has no other structure of this formula, so none was compared.", "r²SCAN puts the magnetic metals Cr, Fe and Co too low in energy beside many of their compounds, so one that has been made can seem unstable, most of all where that element is among its competing phases. In our tests, the formation energies of CoSb, Co₂P, Zr₂Co, HfCo₂, FeGe, FeSi and Cr₃Si lay about 0.1 to 0.2 eV per atom above measured ones, but those of Pt's alloys with Cr or Fe (CrPt₃, FePt, FePt₃ and Fe₃Pt) lay about as far below.", "r²SCAN can give a metal moments that are too large, or that the real one lacks, and can choose the wrong order."], "caution": "Some of these results are doubtful; see the notes after them.", "values": {"formation_energy_eV_per_atom": -0.021, "energy_above_hull_meV_per_atom": 53, "cohesive_energy_eV_per_atom": 4.1, "band_gap_eV": 0.0, "states_at_fermi_level_per_eV_per_atom": 0.7, "unenhanced_sommerfeld_coefficient_mJ_per_K2_per_mol_of_atoms": 1.65, "density_g_per_cm3": 13.69, "volume_Å3_per_atom": 14.65, "magnetic_order": "ferromagnetic", "kind_of_order_is_decided_in_this_method": false, "net_moment_μB_per_formula_unit": 2.25, "formation_energy_with_spin_orbit_eV_per_atom": -0.023, "band_gap_with_spin_orbit_eV": 0.0, "states_at_fermi_level_with_spin_orbit_per_eV_per_atom": 0.68, "dimensions_of_bonding": 3, "is_polar": false, "nearest_neighbours_Å": {"Co–Co": 2.38, "Co–Pd": 2.61, "Pd–Au": 2.84}, "neighbours": {"Co": "4 Co at 2.38 Å and 5 Pd (4 at 2.61 and 1 at 2.80 Å)", "Pd": "5 Co (4 at 2.61 and 1 at 2.80 Å), 4 Au at 2.84 Å and 4 Pd at 2.91 Å", "Au": "4 Pd at 2.84 Å and 8 Au at 2.91 Å [cuboctahedron]"}, "shortest_distances_of_other_pairs_Å": {"Co–Au": 3.57}, "lowest_mixture_of_other_formulas": [{"formula": "PdAu", "space_group": "I4_1/amd", "share_of_atoms": 0.667, "formation_energy_eV_per_atom": -0.111, "structure_is_from": "our own calculations"}, {"formula": "Co", "share_of_atoms": 0.333}], "energy_above_that_mixture_meV_per_atom": 53}, "structure": {"origin_choice": 2, "cell": {"a": 2.909, "c": 10.386}, "sites": [["Co", "2c", 0.25, 0.25, 0.0574], ["Pd", "2c", 0.25, 0.25, 0.7879], ["Au", "2c", 0.25, 0.25, 0.4008]], "relaxed_in": "r²SCAN", "before_relaxation": {"source": "a calculated one from the Alexandria database", "space_group": "P4/nmm", "origin_choice": 2, "cell": {"a": 2.8, "c": 11.397}, "sites": [["Co", "2c", 0.25, 0.25, 0.0606], ["Pd", "2c", 0.25, 0.25, 0.7844], ["Au", "2c", 0.25, 0.25, 0.4013]]}}, "notes_on_the_results": {"notes": ["The magnetic order is undecided, since the lowest states are too close to rank with confidence."]}, "run_times": {"relaxation_and_ground_state": ["The learned potential PET-OMat, first guess at the structure, which DFT may not use (6 atoms): 11 s on 4 vCPUs (AMD EPYC).", "r²SCAN single point, 17 runs: from 8 s (6 atoms, 392 k-points, light settings) to 39 s (12 atoms, 196 k-points, spin-polarised, light settings) on 4 vCPUs (AMD EPYC), summing to 5.7 min.", "r²SCAN single point, 7 runs (spin-polarised): from 16 s (12 atoms, 576 k-points) to 37 s (24 atoms, 108 k-points, light settings) on 16 vCPUs (AMD EPYC), summing to 3.2 min.", "r²SCAN relaxation, 4 runs (spin-polarised): from 11 s (6 atoms, 486 k-points, 4 steps) to 38 s (12 atoms, 240 k-points, 7 steps) on 16 vCPUs (AMD EPYC), summing to 79 s.", "r²SCAN single point (12 atoms, 576 k-points, spin-polarised): 1.7 min on 16 vCPUs (AMD EPYC).", "r²SCAN single point (6 atoms, 507 k-points, spin-polarised, light settings): 54 s on 4 vCPUs (AMD EPYC).", "r²SCAN single point with band energies (6 atoms, 1,152 k-points, bands at 241 k-points, spin-polarised): 17 s on 16 vCPUs (AMD EPYC).", "r²SCAN single point with density of states (6 atoms, 200 k-points, 1,600-point k-mesh for the density of states, spin-polarised): 24 s on 4 vCPUs (AMD EPYC).", "r²SCAN+SOC single point with density of states (6 atoms, 200 k-points, 1,600-point k-mesh for the density of states): 29 s on 16 vCPUs (AMD EPYC).", "Together these used 2.3 vCPU-hours."]}}